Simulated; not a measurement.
{"formula": "CoNiSi", "space_group": "Pnma", "property": "Bader charges", "method": {"name": "r²SCAN, with Bader's analysis of the density", "program": "our DFT code", "known_error": "In our tests on over 100 crystals, our DFT code's and VASP's mean charges of an element differed by 0.01 e in the median, and by about 0.3 e at most, in perchlorates, where our DFT code's match a calculation with all the electrons."}, "notes": ["A Bader charge is not an oxidation state: in a salt it's usually smaller, and in an alloy it also counts how the atoms share the space.", "Our own script averages the atoms' charges, and gives any maximum of the density on a bond between two like atoms of a non-metal or metalloid to those atoms.", "Electrons between the atoms, as in an electride, count as an atom's unless the density has a maximum there.", "The remaining notes are on the crystal's structure and ground state.", "r²SCAN puts the magnetic metals Cr, Fe and Co too low in energy beside many of their compounds, so one that has been made can seem unstable, most of all where that element is among its competing phases.", "r²SCAN can give a metal moments that are too large, or that the real one lacks, and can choose the wrong order."], "caution": "The crystal's structure or ground state is in some doubt; see the notes after the results.", "structure": {"cell": {"a": 4.907, "b": 3.7, "c": 7.031}, "sites": [["Co", "4c", 0.0405, 0.25, 0.2119], ["Ni", "4c", 0.1728, 0.25, 0.5611], ["Si", "4c", 0.2077, 0.25, 0.8875]], "relaxed_in": "r²SCAN", "starting_structure": "a calculated one from the Materials Project"}, "values": {"mean_charges_e": {"Co": -0.07, "Ni": -0.41, "Si": 0.48}, "mean_basin_volumes_Å3": {"Co": 10.5, "Ni": 11.0, "Si": 10.4}}, "ground_state": {"method": "r²SCAN", "program": "our DFT code", "energy_above_hull_meV_per_atom": 6, "magnetic_order": "antiferromagnetic", "kind_of_order_is_decided_in_this_method": false}, "notes_on_the_results": {"notes": ["The remaining notes are on the crystal's structure and ground state.", "The magnetic order is undecided, since the lowest states are too close to rank with confidence."]}, "run_times": {"this_property": ["Our DFT code, r²SCAN single point with Bader charges (24 atoms, 360 k-points, spin-polarised): 63 s on 16 vCPUs (AMD EPYC)."]}}